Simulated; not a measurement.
{"material": "amorphous Si₇₉N₁₁H₁₀ at 2.283 g/cm³", "nominal_atomic_percent": {"H": 10.0, "N": 11.0, "Si": 79.0}, "how_its_cells_were_made": "Learned potentials (NEPs) cooled 6 melts of about 105 atoms (starting temperature 2500 to 3100 K) at 5.6 to 380 K/ps, at the stated density. Of several coolings of each, the amorphous one of lowest energy was annealed by the learned potential PET-MAD. The amorphous ones were 5 from NEP89 and 1 from the NEP fitted to PBEsol. VASP, in r²SCAN+rVV10 without spin, then relaxed each glass's atoms at 0 K. Springs hindered gas molecules from forming while it was hot. The density is an input. So fast a quench leaves far more dangling bonds than a real film has, and the composition may really crystallise or unmix.", "cell": "Number 1 of 6. One cell's values scatter about the glass's.", "atoms_in_the_cell": {"H": 10, "N": 12, "Si": 84}, "structure": {"method": "A learned potential's quench, last relaxed in r²SCAN+rVV10 by our DFT code.", "cubic_cell_side_angstrom": 12.266, "positions_angstrom": {"H": [[3.05, 3.63, 5.1], [8.84, 3.71, 1.42], [9.63, 5.19, 3.24], [5.05, 2.57, 10.41], [0.9, 1.13, 10.9], [5.05, 4.17, 5.99], [2.51, 6.21, 4.27], [7.41, 0.82, 6.04], [7.65, 0.85, 8.34], [6.3, 6.16, 1.08]], "N": [[12.16, 0.26, 6.33], [10.26, 2.65, 3.31], [0.05, 6.22, 1.18], [4.61, 1.7, 6.06], [4.71, 0.75, 8.63], [7.63, 5.73, 5.21], [2.54, 0.08, 7.21], [2.12, 1.29, 4.72], [9.7, 9.32, 8.81], [7.25, 3.02, 5.47], [5.02, 5.74, 3.5], [6.21, 2.92, 8.03]], "Si": [[5.79, 10.16, 0.14], [7.17, 4.37, 8.54], [1.73, 0.14, 8.82], [7.61, 7.17, 11.02], [9.48, 4.61, 11.46], [12.01, 9.58, 4.55], [4.26, 0.29, 7.03], [9.23, 11.08, 4.6], [7.33, 1.19, 11.5], [2.16, 4.33, 6.46], [10.59, 0.48, 9.4], [3.72, 1.2, 0.8], [8.29, 0.24, 9.53], [8.19, 7.26, 5.86], [4.73, 8.55, 5.66], [11.32, 1.32, 3.33], [5.38, 10.48, 2.39], [6.62, 8.61, 2.94], [5.79, 2.94, 6.37], [5.34, 6.55, 10.9], [0.13, 9.64, 11.73], [11.07, 11.12, 6.11], [10.62, 8.97, 2.66], [7.94, 9.42, 11.62], [1.38, 1.64, 3.15], [11.44, 3.35, 12.1], [4.94, 2.21, 2.8], [4.32, 8.62, 11.41], [8.96, 5.92, 9.52], [4.6, 7.46, 3.53], [9.22, 6.59, 0.41], [0.09, 3.52, 7.24], [7.45, 6.75, 1.86], [7.16, 12.0, 5.07], [12.13, 1.26, 7.83], [2.18, 8.3, 0.06], [10.24, 11.73, 2.36], [4.39, 4.6, 2.31], [10.13, 8.82, 0.31], [8.76, 2.59, 2.4], [8.63, 8.85, 4.14], [1.1, 4.87, 8.92], [10.4, 6.79, 6.52], [11.75, 1.05, 11.42], [10.87, 10.56, 8.4], [1.19, 4.17, 11.14], [1.94, 12.17, 1.68], [5.24, 0.07, 11.71], [12.26, 4.57, 1.8], [2.53, 8.52, 6.38], [1.56, 0.04, 5.8], [3.61, 2.13, 4.74], [10.53, 4.49, 6.06], [3.02, 10.39, 2.8], [0.38, 7.08, 9.55], [7.25, 3.6, 11.13], [8.12, 4.35, 6.23], [5.56, 10.73, 6.23], [0.16, 7.41, 2.49], [6.98, 3.18, 3.74], [6.19, 9.67, 8.26], [5.12, 4.59, 12.26], [10.78, 4.32, 3.67], [8.26, 0.54, 1.4], [4.85, 2.44, 8.95], [0.92, 6.4, 11.88], [6.41, 0.24, 2.89], [0.65, 10.34, 9.42], [6.23, 7.62, 7.21], [3.86, 12.06, 9.84], [4.09, 9.7, 9.39], [8.2, 10.11, 9.44], [5.35, 5.91, 8.62], [6.79, 5.48, 3.71], [10.4, 7.65, 8.72], [3.46, 4.4, 8.35], [2.51, 8.16, 2.35], [2.16, 3.73, 2.15], [11.97, 7.24, 4.84], [2.05, 8.66, 8.66], [12.1, 11.6, 0.74], [3.06, 3.26, 12.22], [1.92, 10.24, 4.84], [1.78, 6.47, 5.55]]}}, "density": {"method": "It's an input.", "g_per_cm3": 2.28}, "pressure": {"method": "The static pressure at that density, in r²SCAN+rVV10 by our DFT code.", "known_error": "It was within 1.5 GPa of VASP's in 19 films. It depends on the quench, and isn't a prediction of a deposited film's stress.", "gpa": -0.9}, "thermal_conductivity": {"method": "Calculated by the harmonic theory of Allen and Feldman, in r²SCAN+rVV10 without spin, by our plane-wave PAW DFT code. That relaxed the cell's atoms again at its volume, to 0.003 eV/Å, and found its force constants by perturbation theory, at 500 eV and the k-point (¼, ¼, ¼). They were interpolated to 4×4×4 wavevectors. The long-ranged forces of the Born charges are left out in this cell, where the filled and empty levels at that k-point, which may be a defect's, lie within 0.5 eV, and the levels there are smeared by 0.05 eV. A mode's diffusivity sums its couplings to the others by the heat flux, and we gave that sum's delta function a Gaussian's standard deviation of 1.1 meV, which is four spacings of the lower half of the modes. The modes have Bose–Einstein statistics, and the structure is frozen at every temperature. Anharmonicity, the long free paths of sound waves, any electrons' heat and a film's interfaces are left out.", "known_error": "It failed its check, and can read far too low. For 17 films of silicon nitride, silicon and carbon at room temperature, it gave a median 0.7 of the measured value, and 0.4 to 1.0 for eight in ten. It told them apart no better than one constant does. Hydrogenated silicon came out at a third of the measured value, and a bulk diamond-like carbon at under a tenth. Three carbon films read 0.8 to 1.5 at room temperature, and 0.4 to 0.9 at 100 K.", "cautions": ["Some of these results are doubtful; see the notes after them."], "at_300_k_w_per_m_k": 0.72, "along_x_y_and_z_at_300_k_w_per_m_k": [0.804, 0.71, 0.645], "by_temperature_w_per_m_k": {"100 K": 0.428, "150 K": 0.566, "200 K": 0.644, "250 K": 0.691, "300 K": 0.72, "400 K": 0.752, "500 K": 0.768, "600 K": 0.777}, "notes_on_the_results": {"cautions": ["In this cell, halving or doubling the Gaussian changes the value at 300 K by 10%.", "In this cell, halving or doubling the Gaussian changes the value at 100 K by 16%."]}}, "run_times": ["r²SCAN+rVV10 relaxation, perturbation theory and Allen–Feldman sums in our DFT code (106 atoms): 1,679 s on 16 vCPUs (AMD EPYC)."]}